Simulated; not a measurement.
{"formula": "Re3B", "space_group": "Cmcm", "property": "relaxed structure and ground state", "method": {"name": "vdW-DF3-opt2", "program": "VASP 6.6.1", "in_general": "The crystal is relaxed with density functional theory in VASP, a plane-wave PAW code, using vdW-DF3-opt2, a nonlocal van der Waals functional, with spin. DFT starts from a learned potential's guess (PET-MAD or PET-OMat) where that lies near the starting structure, and from the starting structure too where the guess goes far. A few collinear magnetic orders are tried wherever a moment survives, and the relaxation keeps the starting symmetry unless such an order lowers it. All this is at 0 K, for perfectly ordered crystals, without zero-point energy, spin–orbit coupling or a Hubbard U. VASP gives the energies, forces and stresses, and our own optimiser moves the atoms and the cell, with the stress corrected for the finite cutoff.", "caveats": ["This is the usual orthorhombic Re₃B. A monoclinic form has been made under high pressure, of which we have no coordinates."]}, "values": {"volume_Å3_per_atom": 12.38, "density_g_per_cm3": 19.09, "formation_energy_eV_per_atom": -0.199, "band_gap_eV": 0.0, "magnetic_order": "none"}, "structure": {"cell": {"a": 2.894, "b": 9.373, "c": 7.306}, "sites": [["Re", "4c", 0, 0.0753, 0.25], ["Re", "8f", 0, 0.3671, 0.065], ["B", "4c", 0, 0.7544, 0.25]], "relaxed_in": "vdW-DF3-opt2", "starting_structure": "a measured one from the Crystallography Open Database", "before_relaxation": {"space_group": "Cmcm", "cell": {"a": 2.89, "b": 9.313, "c": 7.258}, "sites": [["Re", "4c", 0, 0.0738, 0.25], ["Re", "8f", 0, 0.3655, 0.062], ["B", "4c", 0, 0.756, 0.25]]}}, "measured": ["Measured at an unlisted temperature: a = 2.890 Å, b = 9.313 Å and c = 7.258 Å (Acta Chemica Scandinavica, 1960; COD 1511311). The relaxed volume is 1.4% larger. In the measured cell, the relaxed fractional coordinates put every atom within 0.03 Å of its measured place."], "notes_on_the_results": {"notes": ["Relaxed Re₃B: space group Cmcm, 8 atoms in the primitive cell, 12.38 Å³ per atom, 19.09 g/cm³", "Neighbours: Re1 has 2 B at 2.22 Å (82° apart) and 12 Re at 2.77 to 3.05 Å. Re2 has 3 B (2 at 2.24 and 1 at 2.57 Å, the nearest two 80° apart) and 11 Re at 2.67 to 3.05 Å. B has 8 Re (2 at 2.22, 4 at 2.24 and 2 at 2.57 Å).", "Formation energy: −0.199 eV per atom, from hcp Re (space group P6_3/mmc) and α-rhombohedral B (space group R-3m).", "Magnetism: no moments. No lower state came from starting with parallel spins.", "Band gap (vdW-DF3-opt2): none, so it is a metal. The density of states at the Fermi level, averaged over about 0.1 eV, is 0.56 per eV per atom."]}, "run_times": {"this_calculation": ["VASP, vdW-DF3-opt2 single point, 4 runs (8 atoms): from 39 s (288 k-points, light settings) to 97 s (450 k-points) on 16 vCPUs, summing to 4.1 min.", "The learned potential PET-OMat, finite-difference Hessian to precondition DFT's relaxation (8 atoms): 8 s on 4 vCPUs (AMD EPYC).", "VASP, vdW-DF3-opt2 relaxation (8 atoms, 192 k-points, 4 steps): 3.7 min on 16 vCPUs (Intel Xeon).", "VASP, vdW-DF3-opt2 single point with band energies (8 atoms, 432 k-points, bands at 209 k-points): 2.1 min on 16 vCPUs (Intel Xeon).", "Together these used 2.7 vCPU-hours."]}}